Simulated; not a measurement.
{"formula": "Hf3Rh5", "space_group": "Cmmm", "property": "optical response and colour of a metal", "method": {"name": "r²SCAN", "program": "dft", "known_error": "In our tests on 21 metals, its reflectance near 633 nm missed the measured one by 4 percentage points in the median, but by 19 to 28 in copper, TiN and AuAl₂, and in an earlier test by 38 in VN."}, "notes": ["The spectrum is that of independent particles, without local fields or spin–orbit coupling. The free electrons' damping isn't calculated, but taken as 0.1 eV. The transitions between bands are smeared by 0.1 eV, and their lifetimes, which would smooth peaks and dips, are left out.", "A reflectance is a flat surface's at normal incidence, and the colour is that of its mirror reflection in daylight. They and ε are means over polarisations. The film is free-standing and has that mean ε, and the sunlight is AM1.5G. The sphere is far smaller than the wavelength, and a value for a range is a mean over photon energy.", "The lowest plasmon is taken as the first energy at which ε₁ rises through zero with an ε₂ under 2, or under 5 if that zero is sharp. The strongest peak of energy loss can lie far higher. Over 8 eV ε₁ often grazes zero, so the plasmon can be many eV wide, and another zero could have counted. Its energy hasn't been tested against measurement."], "values": {"unscreened_plasma_energy_of_free_electrons_eV": 3.42, "least_unscreened_plasma_energy_over_polarisations_eV": 3.3, "polarisation_of_plasmon_and_onset": "none, as they are those of the mean ε", "lowest_plasmon_eV": 10.79, "interband_onset_eV": null, "reflectance_percent": {"450 nm": 47, "550 nm": 51, "633 nm": 53, "650 nm": 54}, "permittivity_at_633_nm": {"ε1": 2.9, "ε2": 23}, "interband_ε2": {"0.5 eV": 59, "0.75 eV": 43, "1 eV": 32, "1.25 eV": 35, "1.5 eV": 28, "2 eV": 22, "3 eV": 19, "5 eV": 15}, "colour_CIELAB": {"L*": 76, "a*": 1, "b*": 3, "C*": 3}, "sunlight_absorbed_by_an_opaque_piece_percent": 44, "daylight_through_a_10_nm_film_percent": 23, "width_of_hyperbolic_range_eV": 0.0, "absorption_of_a_small_sphere_in_water_um2_per_um3": {"400 to 700 nm": 12, "700 to 1350 nm": 4.5}, "mean_interband_ε2_from_800_to_2500_nm": 38}, "structure": {"cell": {"a": 7.179, "b": 8.466, "c": 4.243}, "sites": [["Hf", "2a", 0, 0, 0], ["Hf", "4j", 0, 0.2931, 0.5], ["Rh", "2b", 0.5, 0, 0], ["Rh", "4e", 0.25, 0.25, 0], ["Rh", "4h", 0.2146, 0, 0.5]], "relaxed_in": "r²SCAN", "starting_structure": "a calculated one from the Alexandria database"}, "ground_state": {"method": "r²SCAN", "program": "dft", "energy_above_hull_meV_per_atom": 8, "magnetic_order": "none"}, "notes_on_the_results": {"notes": ["The free electrons' plasma energy is 3.42 eV (3.4 along a, 3.6 along b and 3.3 along c). The mean ε₁ first rises through zero at 0.83 eV, but with an ε₂ of 40 that is too damped to count as a plasmon. The lowest zero that is sharp, or has little loss, is the plasmon at 10.79 eV.", "The mean ε₂ of the transitions between bands is already over 1 at 0.3 eV, the lowest energy that is looked at, so no onset is given. A clear window, in which it stays under 1 just above the plasmon, is looked for only where the plasmon lies under 5 eV.", "At 633 nm, depending on the polarisation, it reflects 58% along a, 49% along b and 53% along c, a contrast of 9 points.", "The absorption of a small sphere of it in water has no strong, clear peak between 0.5 and 5 eV, but rises to 33 μm² per μm³ by 5 eV. The sphere's plasmon needs ε₁ near −3.5 and a small ε₂.", "From 3.54 eV to 4.31 eV, ε₁ is negative for one polarisation and positive for another, and that is the widest of several such stretches. But to count as hyperbolic it has to be larger in size than ε₂ in both, and no such range is 0.05 eV wide. Within that stretch it comes nearest at 3.83 eV, where ε is 2.5 + 15i along a, 1.9 + 15i along b and −2.7 + 16i along c.", "The remaining notes are on the crystal's structure and ground state.", "The crystal lies 8 meV per atom above another structure of this formula, a measured one (COD 1523697) in space group Pbam."]}, "run_times": {"this_property": ["r²SCAN single point with independent-particle optics (8 atoms, 490 k-points, 245-point k-mesh for the optics, 163 bands, k·p interpolation between the k-points): 3.0 min on 4 vCPUs (Intel Xeon)."]}}